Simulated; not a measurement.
{"series": "Permittivity and gap: Ruddlesden–Popper Srₙ₊₁TiₙO₃ₙ₊₁, as a (001) film at +2% biaxial strain", "what_changes": "n", "about": "These values are gathered from the members' own records, and the series may have further members that aren't given here. A pair of members is compared in the methods that have both. The methods disagree on it if two put it in opposite orders, each by more than any stated margin, and it's otherwise too close to tell if one is within that margin. Signs are counted likewise. A percentage is null where the mean size is within the margin. Agreement between methods doesn't show that they're right.", "quantities": [{"quantity": "1000 over the static permittivity normal to the film", "methods_and_checks": [{"for": ["1", "2", "3", "4"], "about": "DFT in VASP at 0 K, in small ordered cells, from structures that the learned potential PET-MAD proposed. Each functional has its own relaxations. A ferroelectric cell's permittivity is that of one frozen domain. So a dopant or strain that makes it more polar can lower it here, and yet raise it at room temperature, by bringing the Curie point nearer. No such permittivity has a check against measurements. Of the checks against measurements that bear on such cells, r²SCAN+rVV10 passed 2 and missed 3, as the members' records say."}, {"for": ["∞, the perovskite"], "about": "DFT in VASP at 0 K, in small ordered cells, from structures that the learned potential PET-MAD proposed. Each functional has its own relaxations. A ferroelectric cell's permittivity is that of one frozen domain. So a dopant or strain that makes it more polar can lower it here, and yet raise it at room temperature, by bringing the Curie point nearer. No such permittivity has a check against measurements. Of the checks against measurements that bear on such cells, r²SCAN+rVV10 passed 2 and missed 3, as the members' records say. Undoped SrTiO₃ is slightly ferroelectric here in r²SCAN+rVV10 and PBEsol, but not in the LDA, so a change that undoes this can raise its permittivity. The real crystal isn't polar even when cold, because of its ions' quantum motion, which is left out here."}], "agreement": {"margin": 0.6, "all methods": {"on_each_pair's_order": {"agree": 10, "disagree": 0}}}}, {"quantity": "1000 over the mean static permittivity"}, {"quantity": "the permittivity between fields of ±1 MV/cm normal to the film", "methods_and_checks": ["DFT in VASP at 0 K, in small ordered cells, from structures that the learned potential PET-MAD proposed. Each functional has its own relaxations. Of the checks against measurements that bear on such cells, r²SCAN+rVV10 passed none and missed 1, as the members' records say."], "agreement": {"margin": 2.6, "all methods": {"on_each_pair's_order": {"agree": 10, "disagree": 0}}}}, {"quantity": "the gap, in eV", "methods_and_checks": ["DFT in VASP at 0 K, in small ordered cells, from structures that the learned potential PET-MAD proposed. Each functional has its own relaxations, but for the hybrids and any G₀W₀, which are on the r²SCAN+rVV10 structures. Of the checks against measurements that bear on such cells, HSE06 passed 1 and missed none, as the members' records say."], "agreement": {"margin": 0.02, "all methods": {"on_each_pair's_order": {"agree": 5, "disagree": 2, "too_close_to_tell": 3}}}}]}